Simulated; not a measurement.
{"formula": "TiNi2Cu", "space_group": "I4/mmm", "property": "electric field gradients and quadrupole couplings", "method": {"name": "r²SCAN", "program": "our DFT code", "known_error": "In our tests on 74 crystals, 83 quadrupole couplings of various elements lay typically 10% from the measured ones, and within 25% four times in five, though small ones can be far off."}, "notes": ["The gradients are for atoms at rest. Vzz is the tensor's principal value of largest size. A coupling is the size of eQVzz/h, for the isotope's tabulated quadrupole moment Q (Stone, IAEA, INDC(NDS)-0833, 2021).", "The gradient at Ni is less sure than the known error says. In our repeats of gradients over 0.3 × 10²¹ V/m² that passed our other checks, our DFT code's and VASP's sizes differed by over a quarter at 17 of 48 sites of Ni and 12 of 44 of Ir, against 4% of all others."], "caution": "Some of these results are doubtful; see the notes after them.", "structure": {"cell": {"a": 3.657, "c": 7.039}, "sites": [["Ti", "2a", 0, 0, 0], ["Ni", "4d", 0, 0.5, 0.25], ["Cu", "2b", 0, 0, 0.5]], "relaxed_in": "r²SCAN", "starting_structure": "a calculated one from the Alexandria database"}, "values": {"sites": {"Ti": {"Vzz_1e21_V_per_m2": -0.09, "asymmetry": 0.0, "isotope": "49Ti", "quadrupole_coupling_size_MHz": 0.518, "highest_NQR_line_MHz": 0.111}, "Ni": {"Vzz_1e21_V_per_m2": 0.1, "asymmetry": 0.0, "isotope": "61Ni", "quadrupole_coupling_size_MHz": 0.387, "highest_NQR_line_MHz": 0.194}, "Cu": {"Vzz_1e21_V_per_m2": -4.09, "asymmetry": 0.0, "Vzz_axis": "along c", "isotope": "63Cu", "quadrupole_coupling_size_MHz": 21.8, "highest_NQR_line_MHz": 10.9}}}, "ground_state": {"method": "r²SCAN", "program": "our DFT code", "energy_above_hull_meV_per_atom": 9, "magnetic_order": "none"}, "notes_on_the_results": {"notes": ["By Löwdin's projections, Cu's d orbitals hold 9.68 electrons, and dxy + dx²−y² − (dxz + dyz)/2 − dz² is −0.04, with z along the axis of Vzz. These counts move charge from anions to cations, so they compare only between sites with like neighbours, and to about 0.03 electron. A positive imbalance makes Vzz more positive, but uneven p orbitals, which aren't counted, often outweigh it.", "At Ti and Ni, a coarser mesh of k-points may change the gradient by up to a quarter, or by 0.04 × 10²¹ V/m² where it is small."]}, "run_times": {"this_property": ["Our DFT code, r²SCAN single point with electric field gradients (4 atoms, 21,296 k-points): 19 s on 16 vCPUs (AMD EPYC).", "Our DFT code, r²SCAN single point with electric field gradients (4 atoms, 8,192 k-points): 35 s on 4 vCPUs (AMD EPYC).", "Our DFT code, r²SCAN single point (4 atoms, 4,500 k-points): 19 s on 4 vCPUs (AMD EPYC).", "Together these used 8.7 vCPU-minutes."]}}